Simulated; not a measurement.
{"formula": "CoRh4Ga3", "space_group": "Pmmm", "property": "surface energy and work function", "of": {"face": "(0 1 0)", "terminations": ["Rh2Ga2, with CoRh2Ga at 2.11 Å beneath it as cut", "CoRh2Ga, with Rh2Ga2 at 2.11 Å beneath it as cut"]}, "method": {"name": "r²SCAN on a slab", "program": "dft", "known_error": "In our r²SCAN tests on four faces of Fe and Ni, work functions were 0.25 to 1.0 eV too low, and Fe's mean surface energy matched measurement; other magnets' are untested."}, "notes": ["The slab was started in the crystal's magnetic order, and no other was tried at the face.", "The surface stress is rough: in our test on one face of a metal, it went from 0.8 to 1.9 N/m with the mesh and the thickness.", "The moments are sizes, for each element's outermost atoms, however deep those lie. Each is within a sphere whose radius is about 0.4 of its atom's shortest bond, so a change in that bond at the face changes the value by that alone.", "The cut breaks 23.7 Rh–Ga (2.58 to 2.59 Å), 15.8 Rh–Rh (2.95 to 3.02 Å), 7.9 Co–Ga (2.94 Å), 7.9 Co–Rh (2.58 Å) and 7.9 Ga–Ga (3.04 Å) bonds per nm², for the two new faces together.", "The slab's two sides differ, so its energy and stress are their means, and any pair of numbers is in the order of the terminations.", "The slab is bare and stoichiometric. A learned potential (PET-OMat) chose its cut and starting positions, from which r²SCAN relaxed it, with its middle held. A reconstruction may have been missed, and no other thickness was tried.", "The remaining notes are on the crystal's structure and ground state.", "r²SCAN puts the magnetic metals Cr, Fe and Co too low in energy beside many of their compounds, so one that has been made can seem unstable, most of all where that element is among its competing phases.", "r²SCAN can give a metal moments that are too large, or that the real one lacks, and can choose the wrong order."], "structure": {"cell": {"a": 2.995, "b": 4.213, "c": 8.462}, "sites": [["Co", "1a", 0, 0, 0], ["Rh", "1f", 0.5, 0.5, 0], ["Rh", "1h", 0.5, 0.5, 0.5], ["Rh", "2s", 0.5, 0, 0.2557], ["Ga", "1c", 0, 0, 0.5], ["Ga", "2r", 0, 0.5, 0.2417]], "relaxed_in": "r²SCAN", "starting_structure": "a calculated one from the Alexandria database", "slab": {"atoms": 32, "thickness_A": 16.9, "surface_cell": {"a": 3.0, "b": 8.46, "gamma": 90.0}}}, "values": {"mean_surface_energy_J_per_m2": 1.76, "work_function_eV": [4.79, 4.82], "mean_tensile_surface_stress_averaged_over_directions_N_per_m": 3.3, "outer_atoms_move_out_from_slab_middle_A": [{"Rh": -0.07, "Ga": 0.06}, {"Co": -0.01, "Rh": -0.12, "Ga": 0.12}], "moment_within_spheres_of_topmost_atoms_μB": [{"Co": 2.17}, {"Co": 2.29}], "their_moment_within_spheres_in_the_crystal_μB": [{"Co": 2.17}, {"Co": 2.17}]}, "ground_state": {"method": "r²SCAN", "program": "dft", "energy_above_hull_meV_per_atom": 16, "magnetic_order": "antiferromagnetic"}, "run_times": {"this_property": ["The learned potential PET-OMat, first guess at the structure, which DFT may not use (16 atoms): 9 s on 4 vCPUs (AMD EPYC).", "The learned potential PET-OMat, screening and relaxations of candidate slabs, 3 runs (at most 96 atoms): from 26 s (1 face) to 2.0 min (12 faces) on 16 vCPUs, summing to 2.9 min.", "r²SCAN relaxation in a fixed cell, 4 runs (spin-polarised, cell with vacuum): from 3.2 min (32 atoms, 65 k-points, 4 steps) to 17 min (48 atoms, 26 k-points, 5 steps) on 16 vCPUs, summing to 29 min.", "r²SCAN single point, 7 runs (spin-polarised): from 45 s (16 atoms, 1,064 k-points) to 5.3 min (48 atoms, 57 k-points, cell with vacuum) on 16 vCPUs (AMD EPYC), summing to 17 min.", "Together these used 13 vCPU-hours.", "These runs were for 4 cuts of its faces together."]}}